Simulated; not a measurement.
{"formula": "Sn4O(PO4)2", "space_group": "P-1", "property": "electric field gradients and quadrupole couplings", "method": {"name": "r²SCAN", "program": "dft", "known_error": "In our tests on 74 crystals, 83 quadrupole couplings of various elements lay typically 10% from the measured ones, and within 25% four times in five, though small ones can be far off."}, "notes": ["The gradients are for atoms at rest. Vzz is the tensor's principal value of largest size. A coupling is the size of eQVzz/h, for the isotope's tabulated quadrupole moment Q (Stone, IAEA, INDC(NDS)-0833, 2021). A site's number counts its element's sites in the structure's order.", "Spin–orbit coupling is left out, which can move the gradients at and beside Sn. In our tests it moved some heavy elements' by next to nothing, and Bi's in Bi₂Se₃ by over half.", "The remaining notes are on the crystal's structure and ground state.", "The gap in r²SCAN is typically 20 to 30% too narrow, by our tests."], "caution": "Some of these results are doubtful; see the notes after them.", "structure": {"cell": {"a": 7.177, "b": 7.974, "c": 10.858, "alpha": 69.86, "beta": 77.05, "gamma": 68.49}, "sites": [["Sn", "2i", 0.0263, 0.2379, 0.4512], ["Sn", "2i", 0.1269, 0.0688, 0.0988], ["Sn", "2i", 0.2252, 0.4585, 0.8251], ["Sn", "2i", 0.4571, 0.7832, 0.5948], ["P", "2i", 0.1984, 0.5934, 0.2855], ["P", "2i", 0.4231, 0.0271, 0.8042], ["O", "2i", 0.0625, 0.4779, 0.2849], ["O", "2i", 0.1354, 0.7836, 0.1842], ["O", "2i", 0.1733, 0.6012, 0.4284], ["O", "2i", 0.2105, 0.6875, 0.6554], ["O", "2i", 0.3428, 0.9777, 0.951], ["O", "2i", 0.3463, 0.9292, 0.7361], ["O", "2i", 0.3437, 0.0433, 0.2119], ["O", "2i", 0.3506, 0.2421, 0.7372], ["O", "2i", 0.4212, 0.4797, 0.2543]], "relaxed_in": "r²SCAN", "starting_structure": "a calculated one from the Alexandria database"}, "values": {"sites": {"Sn1": {"Vzz_1e21_V_per_m2": -28.3, "asymmetry": 0.26}, "Sn2": {"Vzz_1e21_V_per_m2": -23.6, "asymmetry": 0.15}, "Sn3": {"Vzz_1e21_V_per_m2": 29.9, "asymmetry": 0.81}, "Sn4": {"Vzz_1e21_V_per_m2": -26.6, "asymmetry": 0.36}, "P1": {"Vzz_1e21_V_per_m2": 1.61, "asymmetry": 0.9}, "P2": {"Vzz_1e21_V_per_m2": -0.54, "asymmetry": 0.62}, "O1": {"Vzz_1e21_V_per_m2": -8.7, "asymmetry": 0.99, "isotope": "17O", "quadrupole_coupling_size_MHz": 5.39, "highest_NQR_line_MHz": 1.43}, "O2": {"Vzz_1e21_V_per_m2": 10.8, "asymmetry": 0.19, "Vzz_axis": "towards a neighbouring P", "isotope": "17O", "quadrupole_coupling_size_MHz": 6.69, "highest_NQR_line_MHz": 1.99}, "O3": {"Vzz_1e21_V_per_m2": 9.93, "asymmetry": 0.25, "Vzz_axis": "at 13° to its shortest bond (to P)", "isotope": "17O", "quadrupole_coupling_size_MHz": 6.15, "highest_NQR_line_MHz": 1.82}, "O4": {"Vzz_1e21_V_per_m2": -7.83, "asymmetry": 0.16, "Vzz_axis": "at 83° to its shortest bond (to Sn)", "isotope": "17O", "quadrupole_coupling_size_MHz": 4.85, "highest_NQR_line_MHz": 1.45}, "O5": {"Vzz_1e21_V_per_m2": 10.8, "asymmetry": 0.21, "Vzz_axis": "towards a neighbouring P", "isotope": "17O", "quadrupole_coupling_size_MHz": 6.68, "highest_NQR_line_MHz": 1.99}, "O6": {"Vzz_1e21_V_per_m2": 10.2, "asymmetry": 0.31, "Vzz_axis": "towards a neighbouring P", "isotope": "17O", "quadrupole_coupling_size_MHz": 6.33, "highest_NQR_line_MHz": 1.86}, "O7": {"Vzz_1e21_V_per_m2": 9.97, "asymmetry": 0.42, "Vzz_axis": "at 13° to its shortest bond (to P)", "isotope": "17O", "quadrupole_coupling_size_MHz": 6.17, "highest_NQR_line_MHz": 1.79}, "O8": {"Vzz_1e21_V_per_m2": 9.95, "asymmetry": 0.35, "Vzz_axis": "at 15° to its shortest bond (to P)", "isotope": "17O", "quadrupole_coupling_size_MHz": 6.16, "highest_NQR_line_MHz": 1.8}, "O9": {"Vzz_1e21_V_per_m2": 8.64, "asymmetry": 0.82, "Vzz_axis": "towards a neighbouring P", "isotope": "17O", "quadrupole_coupling_size_MHz": 5.35, "highest_NQR_line_MHz": 1.46}}}, "ground_state": {"method": "r²SCAN", "program": "dft", "energy_above_hull_meV_per_atom": 41, "magnetic_order": "none"}, "notes_on_the_results": {"notes": ["By Löwdin's projections, O2's p orbital along the axis of Vzz holds 1.51 electrons, and the two across it 1.80 each on average; O5's p orbital along the axis of Vzz holds 1.52 electrons, and the two across it 1.80 each on average; O6's p orbital along the axis of Vzz holds 1.52 electrons, and the two across it 1.79 each on average. These counts move charge from anions to cations, so they compare only between sites with like neighbours, and to about 0.03 electron. In our tests such counts followed large changes of a gradient, but not always those of about 10%.", "Where the asymmetry is near 1, Vzz's sign and axis say little.", "The remaining notes are on the crystal's structure and ground state.", "Started from a learned potential's guess instead, DFT relaxes the crystal into another form, with space group P-1 and 17.61 Å³ per atom, which is 4 meV per atom lower.", "Another structure of this formula, one from the Materials Project in space group P2_1/c, lies 38 meV per atom below the crystal."]}, "run_times": {"this_property": ["r²SCAN single point with electric field gradients (30 atoms, 90 k-points): 36 s on 16 vCPUs (Intel Xeon).", "r²SCAN single point (30 atoms, 90 k-points): 36 s on 16 vCPUs (Intel Xeon).", "Together these used 19 vCPU-minutes."]}}